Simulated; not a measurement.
{"formula": "PtAg4", "space_group": "R-3m", "property": "electric field gradients and quadrupole couplings", "method": {"name": "r²SCAN", "program": "our DFT code", "known_error": "In our tests on 74 crystals, 83 quadrupole couplings of various elements lay typically 10% from the measured ones, and within 25% four times in five, though small ones can be far off."}, "notes": ["The gradients are for atoms at rest. Vzz is the tensor's principal value of largest size. A site's number counts its element's sites in the structure's order. The gradients are calculated with harder PAW data than usual, which can change the gradients at elements other than Pt by about a tenth.", "Spin–orbit coupling is left out, which can move the gradients at and beside Pt. In our tests it moved some heavy elements' by next to nothing, and Bi's in Bi₂Se₃ by over half.", "The gradient at Pt is what is left of large parts that cancel. In our repeats of gradients over 0.3 × 10²¹ V/m² that passed our other checks, our DFT code's and VASP's sizes differed by over a quarter at 3 of 36 sites of Pd and 12 of 55 of Pt."], "caution": "Some of these results are doubtful; see the notes after them.", "structure": {"cell": {"a": 2.847, "c": 35.611}, "sites": [["Pt", "3a", 0, 0, 0], ["Ag", "6c", 0, 0, 0.2006], ["Ag", "6c", 0, 0, 0.399]], "relaxed_in": "r²SCAN", "starting_structure": "a calculated one from the Alexandria database"}, "values": {"sites": {"Ag1": {"Vzz_1e21_V_per_m2": null}, "Ag2": {"Vzz_1e21_V_per_m2": -3.39, "asymmetry": 0.0}}}, "ground_state": {"method": "r²SCAN", "program": "our DFT code", "energy_above_hull_meV_per_atom": 7, "magnetic_order": "none"}, "notes_on_the_results": {"notes": ["In 10²¹ V/m², Vzz comes out as +0.14 (asymmetry 0.00) at Ag1. That isn't given as a value, since it changes much with the k-points.", "At Pt, a coarser mesh of k-points changes the gradient by 7%.", "By Löwdin's projections, Pt's d orbitals hold 9.13 electrons, and dxy + dx²−y² − (dxz + dyz)/2 − dz² is −0.22, with z along the axis of Vzz. These counts move charge from anions to cations, so they compare only between sites with like neighbours, and to about 0.03 electron. A positive imbalance makes Vzz more positive, but uneven p orbitals, which aren't counted, often outweigh it.", "At Ag2, a coarser mesh of k-points may change the gradient by up to a quarter, or by 0.04 × 10²¹ V/m² where it is small."]}, "run_times": {"this_property": ["Our DFT code, r²SCAN single point with electric field gradients (5 atoms, 5,400 k-points, 800 eV cutoff): 18 s on 16 vCPUs (AMD EPYC).", "Our DFT code, r²SCAN single point with electric field gradients (5 atoms, 2,450 k-points, 800 eV cutoff): 40 s on 4 vCPUs (AMD EPYC).", "Our DFT code, r²SCAN single point (5 atoms, 1,323 k-points): 13 s on 4 vCPUs (AMD EPYC).", "Together these used 8.3 vCPU-minutes."]}}